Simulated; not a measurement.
{"material": "amorphous Ti₀.₇Ga₀.₃O₁.₈₅ on monolayer MoTe₂", "family": "amorphous insulators on monolayer channels", "design": {"channel": "MoTe2", "host": "Ti", "guest": "Ga", "share": 0.3, "nitrogen": 0}, "what": "one cell of amorphous Ti₀.₇Ga₀.₃O₁.₈₅", "formula": "Ga12Ti28O74", "method": "Quenched from the melt with the learned potential PET-MAD, which also gave the vibrations, and relaxed with its cell in r²SCAN (our DFT code). The gap with vibrations is from one snapshot, so its difference from the gap at rest is noisy. A gap is at Γ. It passes over one filled level for every 20 anions, and up to as many empty ones that are spread over fewer than ten atoms. The number of empty levels that are passed over is 4 in r²SCAN, 2 in HSE06, and in dielectric-dependent PBE0 2 at rest and 0 in the snapshot. So those four gaps may not all end on the same level. With no empty level passed over in each, and the same filled ones, the gaps would be 3.29, 4.54, 5.17 and 5.08 eV. Our DFT code is version 0.2.0, and VASP is version 6.6.1, in our patched build r10. PET-MAD gives forces in two ways, as the gradient of its energy and by a quicker direct prediction, which needn't agree with it. This cell was quenched with the gradient, and the glasses in the method's own check against measurements with the direct forces. The optical permittivity is from r²SCAN in VASP.", "check_against_measurements": {"summary": "This method failed its check, against 20 barriers for holes by photoemission on MoS₂ and WS₂ of one or more layers. A change of insulator was 1.31 eV off (root mean square), where 0.5 was allowed and predicting no change gives 1.28. The values were 1.0 eV off, and the worst, one each of TiO₂ and ZnO, 2.5 eV. Three changes of channel on silica were 0.95 eV off, against 0.57. Six conduction edges by internal photoemission were from 0.4 eV too low to 1.4 eV too high. These figures are from before hydrogen was tethered to the anions in the melt. The channel's gap, which the barrier for electrons subtracts, is unchecked, as are the density, the permittivity and the bonds.", "properties": {}}, "caveats": ["By our own rule, a cell is partly crystallised if its cations' strongest Bragg peak is over half a perfect crystal's. Glassy ones have 0.15 to 0.4 of it, and some lie between.", "The hybrid's gaps of these glasses can miss those of real films by about 2 eV either way. Silica's is 9.9 eV against a measured 8.9 (Afanas'ev and Stesmans, 2000)."], "quench_ps": 14.7, "partly_crystallised": false, "density_g_cm3": 3.673, "optical_permittivity_zz": 4.243, "gap_ev": {"r2scan": 3.626, "hse06": 4.706, "dielectric_dependent_pbe0": 5.334, "dielectric_dependent_pbe0_with_vibrations": 5.083}, "cations": {"Ga": {"anions_around": 4.417, "median_bond_angstrom": 1.873}, "Ti": {"anions_around": 5.25, "median_bond_angstrom": 1.91}}, "largest_force_left_ev_angstrom": 0.46, "structure_from_learned_potential": {"lattice_angstrom": [[11.53, 0.0, 0.0], [0.0, 11.53, 0.0], [0.0, 0.0, 11.53]], "sites_fractional": [["O", 0.3398, 0.753, 0.2874], ["O", 0.6321, 0.7047, 0.3544], ["O", 0.9893, 0.0528, 0.8184], ["Ti", 0.2336, 0.4519, 0.2318], ["O", 0.8768, 0.1031, 0.5833], ["Ti", 0.6447, 0.8876, 0.7196], ["Ti", 0.9879, 0.3029, 0.8173], ["O", 0.6339, 0.3093, 0.216], ["Ti", 0.8294, 0.0997, 0.4268], ["O", 0.4444, 0.5911, 0.4836], ["O", 0.3523, 0.39, 0.6093], ["O", 0.6194, 0.9932, 0.157], ["O", 0.4169, 0.6929, 0.7512], ["O", 0.479, 0.184, 0.1024], ["O", 0.4973, 0.9425, 0.344], ["Ti", 0.7482, 0.6872, 0.2499], ["Ga", 0.7097, 0.6186, 0.7303], ["Ti", 0.488, 0.2916, 0.2474], ["O", 0.7869, 0.8173, 0.1586], ["Ti", 0.428, 0.1839, 0.949], ["O", 0.9561, 0.2783, 0.4471], ["Ga", 0.8412, 0.0734, 0.7376], ["Ga", 0.9434, 0.805, 0.1142], ["Ti", 0.529, 0.1226, 0.6948], ["O", 0.1609, 0.4473, 0.046], ["O", 0.5152, 0.3622, 0.4138], ["O", 0.0182, 0.0707, 0.4044], ["O", 0.4205, 0.7927, 0.9814], ["Ti", 0.5636, 0.6936, 0.4981], ["O", 0.2016, 0.7806, 0.0727], ["O", 0.257, 0.4571, 0.3847], ["O", 0.8811, 0.6718, 0.3224], ["Ga", 0.7241, 0.2384, 0.9361], ["O", 0.8131, 0.9086, 0.7194], ["O", 0.0721, 0.1122, 0.1403], ["O", 0.4141, 0.8103, 0.5267], ["Ti", 0.9231, 0.3888, 0.5801], ["O", 0.7263, 0.5603, 0.1486], ["Ga", 0.275, 0.2742, 0.6838], ["O", 0.0802, 0.9891, 0.6171], ["O", 0.6721, 0.0615, 0.7511], ["Ga", 0.6002, 0.9699, 0.4634], ["O", 0.4864, 0.943, 0.7256], ["O", 0.1789, 0.3507, 0.7953], ["O", 0.5759, 0.2844, 0.6509], ["Ti", 0.4311, 0.6546, 0.9089], ["Ti", 0.9473, 0.5625, 0.8531], ["Ga", 0.6432, 0.3149, 0.5047], ["Ga", 0.9163, 0.7949, 0.6884], ["O", 0.8689, 0.6458, 0.7174], ["O", 0.195, 0.1902, 0.5759], ["O", 0.8136, 0.6186, 0.9286], ["Ti", 0.0184, 0.0245, 0.2519], ["O", 0.9072, 0.3371, 0.1649], ["Ti", 0.7688, 0.0008, 0.1258], ["Ti", 0.0526, 0.1349, 0.5552], ["O", 0.0452, 0.2268, 0.9583], ["O", 0.1559, 0.9834, 0.9471], ["O", 0.2804, 0.8779, 0.8276], ["O", 0.3875, 0.1815, 0.7592], ["O", 0.9878, 0.4979, 0.469], ["O", 0.9599, 0.4194, 0.9447], ["O", 0.6264, 0.8424, 0.5667], ["O", 0.9233, 0.9482, 0.0418], ["Ti", 0.6954, 0.5338, 0.98], ["Ga", 0.7556, 0.3994, 0.1821], ["O", 0.1804, 0.6049, 0.2002], ["O", 0.0462, 0.8651, 0.2285], ["O", 0.5726, 0.2448, 0.8785], ["O", 0.3748, 0.395, 0.195], ["O", 0.1001, 0.3617, 0.2377], ["Ti", 0.0367, 0.3417, 0.072], ["O", 0.8134, 0.4333, 0.3313], ["Ga", 0.1232, 0.856, 0.5112], ["O", 0.2148, 0.8309, 0.64], ["Ti", 0.3677, 0.8287, 0.6973], ["O", 0.4446, 0.1536, 0.3096], ["O", 0.7686, 0.1154, 0.0224], ["Ti", 0.3886, 0.4484, 0.474], ["O", 0.9771, 0.7823, 0.5414], ["O", 0.092, 0.604, 0.8742], ["O", 0.7743, 0.3876, 0.5703], ["O", 0.2991, 0.5855, 0.9612], ["O", 0.5298, 0.085, 0.5477], ["Ti", 0.2735, 0.4179, 0.908], ["O", 0.1269, 0.7157, 0.3982], ["O", 0.8597, 0.06, 0.2485], ["Ti", 0.3644, 0.8678, 0.39], ["O", 0.8385, 0.2291, 0.8203], ["Ti", 0.0275, 0.058, 0.9779], ["O", 0.4004, 0.0337, 0.949], ["O", 0.7258, 0.3785, 0.0133], ["O", 0.6461, 0.7531, 0.7926], ["O", 0.5525, 0.5934, 0.9859], ["O", 0.6637, 0.4859, 0.8101], ["Ti", 0.9573, 0.386, 0.334], ["Ti", 0.1881, 0.7582, 0.2524], ["Ti", 0.4711, 0.044, 0.1978], ["Ga", 0.9844, 0.6561, 0.4397], ["O", 0.3441, 0.9615, 0.1546], ["Ga", 0.548, 0.3787, 0.7782], ["O", 0.7142, 0.1996, 0.4245], ["O", 0.2154, 0.9209, 0.3925], ["O", 0.9482, 0.4453, 0.7354], ["O", 0.6544, 0.6069, 0.5834], ["O", 0.0324, 0.8172, 0.7963], ["O", 0.995, 0.6678, 0.0659], ["Ti", 0.147, 0.6354, 0.0296], ["Ti", 0.3135, 0.9061, 0.9994], ["O", 0.7501, 0.9696, 0.4223], ["O", 0.309, 0.2817, 0.9762], ["Ti", 0.1298, 0.9271, 0.7719], ["O", 0.414, 0.4418, 0.836], ["O", 0.0031, 0.2602, 0.6623]]}, "structure_after_r2scan": {"lattice_angstrom": [[11.767, 0.255, -0.357], [0.255, 11.523, -0.124], [-0.357, -0.124, 11.224]], "sites_fractional": [["O", 0.3281, 0.7601, 0.3095], ["O", 0.647, 0.6913, 0.3382], ["O", 0.9802, 0.0543, 0.8211], ["Ti", 0.2343, 0.4527, 0.2401], ["O", 0.8747, 0.1075, 0.5845], ["Ti", 0.6468, 0.8855, 0.7153], ["Ti", 0.9582, 0.2963, 0.8314], ["O", 0.6272, 0.3485, 0.2165], ["Ti", 0.8224, 0.0799, 0.4249], ["O", 0.473, 0.5991, 0.5056], ["O", 0.3889, 0.3871, 0.6245], ["O", 0.617, 0.9903, 0.153], ["O", 0.4159, 0.7127, 0.7551], ["O", 0.4978, 0.1995, 0.0933], ["O", 0.4933, 0.9377, 0.3262], ["Ti", 0.7577, 0.6816, 0.2333], ["Ga", 0.7298, 0.6138, 0.7438], ["Ti", 0.4936, 0.2968, 0.2376], ["O", 0.7832, 0.8075, 0.1337], ["Ti", 0.4236, 0.1845, 0.9423], ["O", 0.9696, 0.2815, 0.4594], ["Ga", 0.8364, 0.0671, 0.7344], ["Ga", 0.9347, 0.7935, 0.0907], ["Ti", 0.5346, 0.1213, 0.6939], ["O", 0.1697, 0.4402, 0.0562], ["O", 0.5191, 0.3632, 0.4191], ["O", 0.0014, 0.0637, 0.4145], ["O", 0.3999, 0.7899, 0.9886], ["Ti", 0.6029, 0.6779, 0.4897], ["O", 0.1939, 0.7793, 0.0834], ["O", 0.2752, 0.4705, 0.3986], ["O", 0.8927, 0.6623, 0.3081], ["Ga", 0.704, 0.2298, 0.9271], ["O", 0.8113, 0.9042, 0.7069], ["O", 0.0667, 0.0865, 0.1557], ["O", 0.3722, 0.8868, 0.5248], ["Ti", 0.921, 0.3907, 0.5883], ["O", 0.744, 0.5537, 0.1342], ["Ga", 0.2838, 0.2768, 0.6702], ["O", 0.0907, 0.9988, 0.6212], ["O", 0.6772, 0.0599, 0.7608], ["Ga", 0.5939, 0.9597, 0.4503], ["O", 0.4982, 0.9505, 0.7335], ["O", 0.2006, 0.371, 0.7695], ["O", 0.5879, 0.2747, 0.652], ["Ti", 0.4263, 0.6495, 0.9073], ["Ti", 0.9612, 0.5705, 0.8654], ["Ga", 0.6488, 0.2987, 0.5063], ["Ga", 0.9275, 0.7978, 0.691], ["O", 0.8912, 0.6526, 0.7308], ["O", 0.1895, 0.2021, 0.5624], ["O", 0.7981, 0.5966, 0.9081], ["Ti", 0.0152, 0.0003, 0.2643], ["O", 0.9158, 0.3281, 0.1717], ["Ti", 0.7609, 0.989, 0.1156], ["Ti", 0.0493, 0.1462, 0.559], ["O", 0.0411, 0.2226, 0.9694], ["O", 0.151, 0.9774, 0.9568], ["O", 0.2905, 0.9215, 0.8226], ["O", 0.3864, 0.1725, 0.7511], ["O", 0.9869, 0.5013, 0.4841], ["O", 0.9593, 0.4243, 0.9614], ["O", 0.6061, 0.8304, 0.5564], ["O", 0.9174, 0.9404, 0.0276], ["Ti", 0.6844, 0.523, 0.9671], ["Ga", 0.7642, 0.3927, 0.1779], ["O", 0.1697, 0.6036, 0.2054], ["O", 0.0241, 0.8383, 0.2248], ["O", 0.5548, 0.2479, 0.868], ["O", 0.3715, 0.3968, 0.1973], ["O", 0.1061, 0.3676, 0.2517], ["Ti", 0.041, 0.3471, 0.0788], ["O", 0.8217, 0.4323, 0.3338], ["Ga", 0.1235, 0.8571, 0.5115], ["O", 0.2086, 0.8212, 0.6498], ["Ti", 0.3649, 0.8506, 0.6949], ["O", 0.4519, 0.1554, 0.2953], ["O", 0.7543, 0.1078, 0.0161], ["Ti", 0.4099, 0.4597, 0.4845], ["O", 0.9761, 0.7913, 0.5383], ["O", 0.1151, 0.5623, 0.8731], ["O", 0.7774, 0.3756, 0.567], ["O", 0.3005, 0.5935, 0.9797], ["O", 0.5413, 0.0805, 0.5432], ["Ti", 0.2649, 0.4346, 0.9016], ["O", 0.1288, 0.7076, 0.4116], ["O", 0.8545, 0.0349, 0.2482], ["Ti", 0.3461, 0.905, 0.368], ["O", 0.8219, 0.23, 0.8208], ["Ti", 0.0209, 0.0506, 0.9869], ["O", 0.4008, 0.0361, 0.9967], ["O", 0.7226, 0.3687, 0.0076], ["O", 0.657, 0.7545, 0.788], ["O", 0.557, 0.6115, 0.9901], ["O", 0.6382, 0.4889, 0.7951], ["Ti", 0.9644, 0.3867, 0.3425], ["Ti", 0.1775, 0.7598, 0.267], ["Ti", 0.4677, 0.0474, 0.1761], ["Ga", 0.987, 0.6566, 0.4433], ["O", 0.3302, 0.9598, 0.1781], ["Ga", 0.5196, 0.3865, 0.7577], ["O", 0.7141, 0.1919, 0.4078], ["O", 0.1764, 0.9225, 0.3676], ["O", 0.9271, 0.4415, 0.7518], ["O", 0.7083, 0.6073, 0.5795], ["O", 0.0451, 0.8183, 0.8042], ["O", 0.9924, 0.6661, 0.0157], ["Ti", 0.1583, 0.6319, 0.0351], ["Ti", 0.3036, 0.9085, 0.0165], ["O", 0.745, 0.9536, 0.4312], ["O", 0.3128, 0.2876, 0.9601], ["Ti", 0.1324, 0.9317, 0.774], ["O", 0.4104, 0.4689, 0.8486], ["O", 0.0053, 0.2593, 0.6818]]}, "run_times": ["r²SCAN and HSE06 on the channel in our DFT code, 2 runs (3 to 12 atoms): 17 to 235 s each on 16 vCPUs (AMD EPYC, Intel Xeon).", "melt and quench of the film with PET-MAD, 16 runs (163 atoms): 2,691 to 2,985 s each on 4 vCPUs (AMD EPYC).", "relaxation of the sheet on the film with PET-MAD and D3, 16 runs (199 atoms): 531 to 1,310 s each on 4 vCPUs (AMD EPYC, Intel Xeon).", "r²SCAN+rVV10 relaxation of the stack in our DFT code, 16 runs (199 atoms): 141 to 781 s each on 16 vCPUs (AMD EPYC, Intel Xeon).", "melt, quench and vibrations of the glass with PET-MAD, on its energy's gradient, 6 runs (114 atoms): 4,845 to 5,196 s each on 4 vCPUs (AMD EPYC).", "r²SCAN relaxation of the glass in our DFT code, 6 runs (114 atoms): 196 to 610 s each on 16 vCPUs (AMD EPYC).", "levels of the glass in our DFT code, once with HSE06 and twice with dielectric-dependent PBE0, 6 runs (114 atoms): 370 to 831 s each on 16 vCPUs (AMD EPYC, Intel Xeon)."]}